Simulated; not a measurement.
{"formula": "K3IrF7", "space_group": "Cm", "property": "Bader charges", "method": {"name": "r²SCAN, with Bader's analysis of the density", "program": "our DFT code", "known_error": "In our tests on over 100 crystals, our DFT code's and VASP's mean charges of an element differed by 0.01 e in the median, and by about 0.3 e at most, in perchlorates, where our DFT code's match a calculation with all the electrons."}, "notes": ["Sites are numbered by element in the order of the structure's list, and are given only where an element's atoms differ by 0.05 e or more.", "A Bader charge is not an oxidation state: in a salt it's usually smaller, and in an alloy it also counts how the atoms share the space.", "Our own script averages the atoms' charges, and gives any maximum of the density on a bond between two like atoms of a non-metal or metalloid to those atoms.", "The values leave out spin–orbit coupling.", "The remaining notes are on the crystal's structure and ground state.", "With spin–orbit coupling a gap in r²SCAN is usually too narrow, so it needn't be nearer the real one than the gap without.", "The magnetic orders were compared without spin–orbit coupling, which is strong on Ir, and can change which is lowest.", "r²SCAN can choose the wrong magnetic order, or give one to a crystal that really has none."], "caution": "The crystal's structure or ground state is in some doubt; see the notes after the results.", "structure": {"cell": {"a": 7.219, "b": 7.765, "c": 6.99, "beta": 109.45}, "sites": [["K", "2a", 0, 0, 0], ["K", "4b", 0.0922, 0.2666, 0.5515], ["Ir", "2a", 0.499, 0, 0.0628], ["F", "2a", 0.3845, 0, 0.2873], ["F", "2a", 0.605, 0, 0.8357], ["F", "2a", 0.8997, 0, 0.614], ["F", "4b", 0.1746, 0.3213, 0.2086], ["F", "4b", 0.3197, 0.1741, 0.9111]], "relaxed_in": "r²SCAN", "starting_structure": "a calculated one from the Alexandria database"}, "values": {"mean_charges_e": {"K": 0.9, "Ir": 2.14, "F": -0.69}, "charges_of_unlike_sites_e": {"F1": -0.7, "F2": -0.69, "F3": -0.87, "F4": -0.64, "F5": -0.66}, "mean_basin_volumes_Å3": {"K": 19.7, "Ir": 12.2, "F": 15.4}}, "ground_state": {"method": "r²SCAN", "program": "our DFT code", "energy_above_hull_meV_per_atom": 49, "magnetic_order": "ferromagnetic", "kind_of_order_is_decided_in_this_method": false}, "notes_on_the_results": {"notes": ["The basins leave out 3% of the cell, where the density is under 0.001 electrons per bohr³.", "The remaining notes are on the crystal's structure and ground state.", "The crystal's relaxation moved far from the starting structure.", "The magnetic order is undecided, since the lowest states are too close to rank with confidence.", "Without a U, the gap in r²SCAN of a compound with moments on an open d shell can be several times too narrow.", "Spin–orbit coupling takes the ground state's largest spin moment from 0.51 to 0.32 μB."]}, "run_times": {"this_property": ["Our DFT code, r²SCAN single point with Bader charges (11 atoms, 200 k-points, spin-polarised): 30 s on 16 vCPUs (AMD EPYC)."]}}